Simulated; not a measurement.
{"formula": "Sr2H2IBr", "space_group": "P4mm", "property": "effective masses", "method": {"name": "r²SCAN+rVV10 without spin–orbit coupling or phonons, as the bare bands' conductivity masses, averaged over each edge's carriers at 300 K", "program": "The DFT code and BoltzTraP2 26.3.1", "known_error": "In our tests against HSE06 with spin–orbit coupling, r²SCAN's mean masses were 8% off for the electrons of 12 semiconductors and 13% off for the holes of nine, which were mostly too light."}, "notes": ["A carrier's mass is the harmonic mean over directions.", "The distance to the next band is the least at one k-point, among the states within 0.1 eV of the edge.", "Spin–orbit coupling on its heavy atoms can change the masses markedly.", "The remaining notes are on the crystal's structure and ground state.", "The gap in r²SCAN+rVV10 is typically 20 to 30% too narrow, by our tests."], "caution": "Some of these results are doubtful; see the notes after them.", "values": {"electron_mass_mₑ": 0.52, "electron_masses_by_direction_mₑ": {"in the ab plane": 0.51, "along c": 0.54}, "electron_density_of_states_mass_mₑ": 0.79, "effective_density_of_conduction_states_at_300_K_per_cm3": 1.8e+19, "conduction_bottom_at": "Z", "distance_to_the_next_conduction_band_eV": 0.24, "hole_mass_mₑ": 0.79, "hole_masses_by_direction_mₑ": {"in the ab plane": 1.5, "along c": 0.4}, "hole_density_of_states_mass_mₑ": 0.92, "effective_density_of_valence_states_at_300_K_per_cm3": 2.2e+19, "valence_top_at": "Z", "distance_to_the_next_valence_band_eV": 0.55}, "structure": {"cell": {"a": 4.247, "c": 7.851}, "sites": [["Sr", "1a", 0, 0, 0], ["Sr", "1b", 0.5, 0.5, 0.3384], ["H", "2c", 0.5, 0, 0.1786], ["I", "1a", 0, 0, 0.5397], ["Br", "1b", 0.5, 0.5, 0.8645]], "relaxed_in": "r²SCAN+rVV10", "starting_structure": "a calculated one, made by putting other elements into a structure from the Materials Project or the Crystallography Open Database and relaxing it with the learned potential PET-OMat"}, "ground_state": {"method": "r²SCAN+rVV10", "program": "dft", "energy_above_hull_meV_per_atom": 6, "magnetic_order": "none"}, "notes_on_the_results": {"notes": ["HSE06 puts the conduction bottom at M, so the electrons' masses may differ from these.", "The remaining notes are on the crystal's structure and ground state.", "The crystal's strongest bonds, judged by their lengths, formed layers before its relaxation, and now form a three-dimensional network."]}, "run_times": {"this_property": ["r²SCAN+rVV10 single point with band energies, 3 runs (6 atoms, 64 k-points): from 7 s (bands at 50 k-points) to 11 s (bands at 177 k-points) on 4 vCPUs (AMD EPYC), summing to 25 s.", "r²SCAN+rVV10 single point with band energies, 3 runs (6 atoms, 64 k-points): from 8 s to 10 s (both of those: bands at 320 k-points) on 16 vCPUs (Intel Xeon), summing to 28 s.", "BoltzTraP2, band interpolation and Boltzmann transport (6 atoms, 4 bands, 432 irreducible k-points): 13 s on 4 vCPUs (Intel Xeon).", "Together these used 10 vCPU-minutes."]}}